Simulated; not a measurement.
{"formula": "Cd2GeSiP4", "space_group": "I-4", "property": "point defect", "of": {"defect": "Cr on Ge's site"}, "method": {"name": "r²SCAN supercell at one k-point, searched from several starting structures in PBEsol, corrected for its size, and set against HSE06's band edges", "program": "VASP 6.6.1, with our DFT code for the band edges and the permittivity, and pydefect 0.10.1 for the correction", "known_error": "Twenty-nine levels of Ti to Cu, nearly all in tetrahedral semiconductors, were 0.2 eV from measured ones on average, but both in gaps of over 3.5 eV were 0.8 too high; formation energies were 0.5 eV off for Schottky and Frenkel pairs, nearly all in halides, and a like calculation of neutral oxygen vacancies was 0.8 eV off."}, "notes": ["Charges from +2 to −4 were calculated, in a supercell of 48 atoms whose images lie 10.5 Å apart. There, at one mean-value k-point, away from Γ, VASP relaxed 35 defect structures with PBEsol, and then, with r²SCAN, the best at each charge that the defect held. A relaxation stops, often at its first step in the second functional, once it is predicted to gain under 4 meV more in the first or 8 meV in the second, and that gain is counted. One that runs out of steps may have up to 50 meV left. The size correction (after Kumagai and Oba) uses a static permittivity of 12.5 to 12.8 by axis.", "The remaining notes are on the crystal's structure and ground state.", "The gap in r²SCAN is typically 20 to 30% too narrow, by our tests."], "caution": "Some of these results are doubtful; see the notes after them.", "structure": {"cell": {"a": 5.728, "c": 10.65}, "sites": [["Cd", "2a", 0, 0, 0], ["Cd", "2c", 0, 0.5, 0.25], ["Ge", "2b", 0, 0, 0.5], ["Si", "2d", 0, 0.5, 0.75], ["P", "8g", 0.2101, 0.2561, 0.628]], "relaxed_in": "r²SCAN", "starting_structure": "a calculated one from the Open Quantum Materials Database"}, "values": {"host_band_gap_eV": 2.08, "stable_charges": [1, 0, -1, -2], "transition_levels": [{"charges": "+1/0", "above_valence_band_eV": 0.09, "below_conduction_band_eV": 2.0}, {"charges": "0/-1", "above_valence_band_eV": 1.18, "below_conduction_band_eV": 0.91}, {"charges": "-1/-2", "above_valence_band_eV": 1.8, "below_conduction_band_eV": 0.29}], "formation_energy_with_fermi_level_at_valence_band_top_eV": {"+2": 1.68, "+1": 1.12, "0": 1.21, "-1": 2.38, "-2": 4.18, "-3": 6.58}, "formation_energy_with_fermi_level_in_mid_gap_eV": 1.21, "growth_for_these_energies": {"favours_the_defect": "most", "chemical_potentials_from_elements_at_0_K_eV": {"Cr": -0.87, "Ge": -0.07}, "in_equilibrium_with": ["solid CdSiP₂ from the Materials Project", "solid CdP₂ from the Materials Project", "solid Cd₃P₂ from the Materials Project", "solid CrP from the Materials Project"]}, "unpaired_electrons": {"+1": 1, "0": 2, "-1": 3, "-2": 4}, "capture_of_a_carrier": {"charge_before": -1, "captures": "hole", "zero_phonon_line_eV": 1.18, "relaxation_energy_eV": 0.19, "mean_phonon_energy_meV": 31, "huang_rhys_factor": 6.2, "classical_barrier_to_nonradiative_capture_eV": 1.28, "emission_peak_if_radiative_eV": 0.99, "emission_width_at_300_K_eV": 0.25}}, "ground_state": {"method": "r²SCAN", "program": "our DFT code", "energy_above_hull_meV_per_atom": 0, "magnetic_order": "none"}, "notes_on_the_results": {"notes": ["Aligned by the mean electrostatic potential, HSE06's valence-band top lies 0.28 eV below r²SCAN's, and its conduction-band bottom 0.18 eV above r²SCAN's, whose gap is 1.63 eV with the supercell's settings. Unless it is said below, a deep level stays put while those edges move, so its depth changes by that edge's shift.", "At a charge of +1, with one unpaired electron and 71% of the atoms' spin on one Cr, it has 4 P at 2.26 Å, where Ge had 4 P at 2.34 Å. At a charge of 0, with two unpaired electrons and 83% of the atoms' spin on one Cr, it has 4 P at 2.29 Å, where Ge had 4 P at 2.34 Å. At a charge of −1, with three unpaired electrons and 87% of the atoms' spin on one Cr, it has 4 P at 2.33 Å, where Ge had 4 P at 2.34 Å. At a charge of −2, with four unpaired electrons and 90% of the atoms' spin on one Cr, it has 4 P at 2.34 to 2.39 Å, where Ge had 4 P at 2.34 Å.", "At a charge of −1 the defect can capture a hole from the valence-band top, which frees 1.18 eV. The atoms then move, by 2.5 amu^½ Å in mass-weighted distance, and give 0.19 eV to phonons, so the emission peaks at 0.99 eV. Of that relaxation, 0.03 eV is the correction for the cell's size, mostly for the ions' polarisation beyond it. The motion and its forces are only those within the cell. By the forces that set off that motion, the phonons' mean energy is 31 meV, and so the Huang–Rhys factor is 6.2. That makes the band 0.18 eV wide at half its height in the cold, and 0.25 eV at 300 K. The two states' parabolas cross 1.3 eV up, which is the classical barrier to capture without light. Any error in HSE06's gap passes into these energies. Stiff modes rule the phonons' mean energy, so the Huang–Rhys factor is a lower bound. This isn't the light of a transition within Cr's own d or f shells, which wasn't calculated. In our tests in GaN, this method's emission peaks were 0.15 to 0.9 eV too low.", "Where Cr has a partly filled d or f shell, its levels are less sure, since r²SCAN misplaces such a shell. That near the conduction-band bottom, and at so high a charge, (−1/−2) may not lie in the gap at all, given the error of the correction for the cell's size.", "At a charge of +2, where it isn't stable, the last carriers may be the band's own, which only so small a cell holds near the defect. The level (+1/0) lies inside r²SCAN's own valence band, and would leave the gap if it moved with that edge to HSE06's. The level (+1/0) lies so near the valence-band top that the charge +1 may not be stable. Only the nearest neighbours are listed, so longer bonds may be left out."]}, "run_times": {"this_property": ["Our DFT code, r²SCAN single point (8 atoms, 4×4×4 k-mesh): 10 s on 4 vCPUs (AMD EPYC).", "Our DFT code, HSE06 single point with band energies (8 atoms, 4×4×4 k-mesh, bands at 1 k-point): 28 s on 16 vCPUs (AMD EPYC).", "Our DFT code, r²SCAN single point with band energies (8 atoms, 5×5×5 k-mesh, bands at 4 k-points): 7 s on 4 vCPUs (AMD EPYC).", "Our DFT code, r²SCAN DFPT Γ-point phonons, permittivity and Born charges with their ground state (8 atoms, 5×5×5 k-mesh, further k-points of its own for the field's response): 30 s on 16 vCPUs (AMD EPYC).", "pydefect, finite-size charge corrections, 37 runs: 2 to 3 s each on 4 vCPUs, summing to 78 s.", "Its runs, timed or not, include those on the perfect crystal, and any on an element, but not those behind its hull of competing phases."]}}